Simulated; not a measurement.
{"formula": "NdMn2Si2", "space_group": "I4/mmm", "property": "surface energy and work function", "of": {"face": "(1 0 1)", "terminations": ["Nd, with Mn at 0.96 Å beneath it as cut", "Mn, with Si at 0.51 Å beneath it as cut"]}, "method": {"name": "r²SCAN on a slab", "program": "our DFT code", "known_error": "In our r²SCAN tests on four faces of Fe and Ni, work functions were 0.25 to 1.0 eV too low, and Fe's mean surface energy matched measurement; other magnets' are untested."}, "notes": ["The slab was started in the crystal's magnetic order, and no other was tried at the face.", "The surface stress is rough: in our test on one face of a metal, it went from 0.8 to 1.9 N/m with the mesh and the thickness.", "The moments are sizes, for each element's outermost atoms, however deep those lie. Each is within a sphere whose radius is about 0.4 of its atom's shortest bond, so a change in that bond at the face changes the value by that alone.", "The cut breaks 17.3 Nd–Mn (3.33 Å), 17.3 Nd–Si (3.16 Å), 8.6 Mn–Mn (2.92 Å) and 8.6 Mn–Si (2.48 Å) bonds per nm², for the two new faces together.", "The slab's two sides differ, so its energy and stress are their means, and any pair of numbers is in the order of the terminations.", "The slab is bare and stoichiometric. A learned potential (PET-OMat) chose its cut and starting positions, from which r²SCAN relaxed it, with its middle held. A reconstruction may have been missed, and no other thickness was tried.", "The remaining notes are on the crystal's structure and ground state.", "Nd is calculated as trivalent, with its 4f electrons held in the core, so their moment and levels are left out. Its PAW file is pslibrary's, regenerated with an added f projector that was set by agreement with VASP.", "r²SCAN can give a metal moments that are too large, or that the real one lacks, and can choose the wrong order.", "r²SCAN's large moments on Mn made several metals' volumes over 5% too large in our tests."], "values": {"mean_surface_energy_J_per_m2": 1.66, "work_function_eV": [2.72, 4.11], "mean_tensile_surface_stress_averaged_over_directions_N_per_m": 0.4, "outer_atoms_move_out_from_slab_middle_A": [{"Nd": -0.19}, {"Mn": -0.13}], "moment_within_spheres_of_topmost_atoms_μB": [{"Mn": 3.56}, {"Mn": 3.85}], "their_moment_within_spheres_in_the_crystal_μB": [{"Mn": 3.42}, {"Mn": 3.42}]}, "structure": {"cell": {"a": 4.123, "c": 10.457}, "sites": [["Nd", "2a", 0, 0, 0], ["Mn", "4d", 0, 0.5, 0.25], ["Si", "4e", 0, 0, 0.3826]], "relaxed_in": "r²SCAN", "starting_structure": "a measured one from the Crystallography Open Database", "slab": {"atoms": 15, "thickness_A": 11.5, "surface_cell": {"a": 4.12, "b": 5.99, "gamma": 110.1}}}, "ground_state": {"method": "r²SCAN", "program": "our DFT code", "energy_above_hull_meV_per_atom": 0, "magnetic_order_without_4f_moments": "antiferromagnetic"}, "notes_on_the_results": {"notes": ["Another cut of this face gives 1.66 J/m²."]}, "run_times": {"this_property": ["The learned potential PET-OMat, first guess at the structure, which DFT may not use (5 atoms): 13 s on 4 vCPUs (AMD EPYC).", "The learned potential PET-OMat, screening and relaxations of candidate slabs, 3 runs (at most 96 atoms): from 31 s (1 face) to 2.3 min (13 faces) on 16 vCPUs, summing to 3.5 min.", "Our DFT code, r²SCAN relaxation in a fixed cell, 5 runs (spin-polarised, cell with vacuum): from 38 s (20 atoms, 49 k-points, 5 steps) to 2.3 min (30 atoms, 36 k-points, 5 steps) on 16 vCPUs (AMD EPYC), summing to 5.7 min.", "Our DFT code, r²SCAN single point, 10 runs (spin-polarised): from 44 s (5 atoms, 2,548 k-points) to 4.8 min (30 atoms, 70 k-points, cell with vacuum) on 16 vCPUs (AMD EPYC), summing to 15 min.", "Together these used 6.4 vCPU-hours.", "These runs were for 5 cuts of its faces together."]}}